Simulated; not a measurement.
{"formula": "NaSr3NbO6", "space_group": "R-3c", "property": "surface energy and band edges", "of": {"face": "(1 0 -1 1)", "termination": "half a plane of NaSr, with O at 0.20 Å beneath it as cut"}, "method": {"name": "r²SCAN on a slab", "program": "dft"}, "notes": ["The cut leaves half of one plane on each side, and a face that ends in a whole plane can have very different values.", "The cut breaks 21.4 Sr–O (2.53 to 2.89 Å), 6.4 Na–O (2.39 Å) and 4.3 Nb–O (2.01 Å) bonds per nm², for the two new faces together.", "The slab is bare and stoichiometric. A learned potential (PET-OMat) chose its cut and starting positions, from which r²SCAN relaxed it, with its middle held.", "The remaining notes are on the crystal's structure and ground state.", "In a wide-gap oxide of Ti, V, Nb, Ta, Mo or W, the gap in r²SCAN is typically 0 to 15% below the measured edge of absorption, by our tests."], "caution": "Some of these results are doubtful; see the notes after them.", "structure": {"cell": {"a": 9.781, "c": 11.579}, "sites": [["Na", "6a", 0, 0, 0.25], ["Sr", "18e", 0.3522, 0, 0.25], ["Nb", "6b", 0, 0, 0], ["O", "36f", 0.0256, 0.1792, 0.4004]], "relaxed_in": "r²SCAN", "starting_structure": "a calculated one from the Materials Project", "slab": {"atoms": 132, "thickness_A": 20.5, "surface_cell": {"a": 9.56, "b": 9.78, "gamma": 90.0}}}, "values": {"surface_energy_J_per_m2": null, "ionisation_energy_eV": null, "electron_affinity_eV": null}, "ground_state": {"method": "r²SCAN", "program": "dft", "energy_above_hull_meV_per_atom": 0, "magnetic_order": "none"}, "notes_on_the_results": {"notes": ["More than 3.5 Å below the face, neighbouring atoms move 0.5 Å against each other as the slab relaxes, so it may no longer be a piece of this crystal. So its figures are unreliable, and none is given as a value."], "on_the_method": {"known_error": "None applies, since it gives no value."}}, "run_times": {"this_property": ["The learned potential PET-OMat, first guess at the structure, which DFT may not use (22 atoms): 11 s on 4 vCPUs (AMD EPYC).", "The learned potential PET-OMat, screening and relaxations of candidate slabs, 3 runs (at most 128 atoms): from 84 s (1 face) to 6.7 min (12 faces) on 16 vCPUs, summing to 10 min.", "r²SCAN relaxation in a fixed cell (66 atoms, 6 k-points, cell with vacuum, 5 steps): 2.2 min on 4 vCPUs (Intel Xeon Platinum 8175M).", "r²SCAN relaxation in a fixed cell, 5 runs (cell with vacuum): from 59 s (88 atoms, 4 k-points, 14 steps) to 2.2 min (132 atoms, 4 k-points, 7 steps) on 16 vCPUs, summing to 7.7 min.", "r²SCAN single point, 4 runs: from 12 s (22 atoms, 36 k-points) to 5.2 min (66 atoms, 9 k-points, cell with vacuum) on 4 vCPUs, summing to 6.2 min.", "r²SCAN single point, 11 runs: from 11 s (44 atoms, 36 k-points) to 8.6 min (66 atoms, 64 k-points, cell with vacuum) on 16 vCPUs, summing to 19 min.", "r²SCAN single point with band energies, 3 runs (9 k-points, cell with vacuum): from 2.2 min (110 atoms, bands at 17 k-points) to 5.6 min (132 atoms, bands at 12 k-points) on 16 vCPUs (Intel Xeon), summing to 11 min.", "r²SCAN single point with band energies (22 atoms, 3×3×3 k-mesh, bands at 1 k-point): 15 s on 4 vCPUs (Intel Xeon).", "HSE06 single point with band energies (22 atoms, 3×3×3 k-mesh, bands at 2 k-points): 61 s on 16 vCPUs (Intel Xeon).", "HSE06 single point, 2 runs (66 atoms, 4 k-points, cell with vacuum): 65 s to 2.1 min each on 16 vCPUs.", "Together these used 15 vCPU-hours.", "These runs were for 4 cuts of its faces together."]}}